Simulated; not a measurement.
{"formula": "KCaF3", "space_group": "Pnma", "property": "refractive index and optical absorption", "method": {"name": "r²SCAN by independent particles, moved to HSE06's gap, without excitons, local fields, phonons or spin–orbit coupling", "program": "dft", "known_error": "In our tests on 54 crystals with direct gaps over 1.2 eV, it missed the refractive index measured below the gap by 3% on average, while Abbe numbers were about a quarter too high, and absorption near the edge was often only half the measured."}, "notes": ["The onsets rest on HSE06's gap, which is too narrow in such halides, and leave out excitons, which lower a real edge and so take back part of that error. In our tests on five, that gap lay from 1.5 eV under the measured edge of absorption to 0.3 above it.", "The remaining notes are on the crystal's structure and ground state.", "The gap of a halide in r²SCAN is typically 25 to 35% too narrow, by our tests."], "caution": "The crystal's structure or ground state is in some doubt; see the notes after the results.", "structure": {"cell": {"a": 6.227, "b": 8.693, "c": 6.114}, "sites": [["K", "4c", 0.0423, 0.25, 0.489], ["Ca", "4a", 0, 0, 0], ["F", "4c", 0.4718, 0.25, 0.5835], ["F", "8d", 0.2098, 0.5445, 0.7083]], "relaxed_in": "r²SCAN", "starting_structure": "a calculated one from the Materials Project"}, "values": {"refractive_index_at_long_wavelengths": 1.41, "electronic_permittivity": 1.99, "refractive_index_at_589_nm": 1.42, "birefringence_at_long_wavelengths": 0.001, "birefringence_at_589_nm": 0.001, "abbe_number": 100, "onset_of_direct_absorption_at_1_per_μm_eV": 9.02, "onset_above_band_gap_eV": 0.05, "onset_of_direct_absorption_at_10_per_μm_eV": 9.7, "direct_absorption_at_589_nm_per_μm": 0, "efficiency_of_an_ideal_solar_cell_0.5_μm_thick_by_direct_absorption_percent": 0.0}, "measured": ["Measured: refractive index 1.388 (at 589 nm)."], "ground_state": {"method": "r²SCAN", "program": "dft", "energy_above_hull_meV_per_atom": 1, "magnetic_order": "none"}, "notes_on_the_results": {"notes": ["Every transition is moved up by 1.31 eV, which makes the least direct gap 8.99 eV, as in HSE06. The band gap in HSE06 is 8.97 eV, and without phonons nothing is absorbed between the two.", "The transition across r²SCAN's least direct gap, at Γ, is allowed: its Kane energy 2|p|²/m is 5.64 eV, as a mean over polarisations (5.5 along a, 5.6 along b and 5.8 along c). That is summed over the 7 transitions within about 0.03 eV of the lowest.", "The polarisations' onsets lie close together: their spread, from where one reaches 1 per μm to where all do, is 0.02 eV.", "Up to 16 eV, the mean ε₂, smoothed, has peaks of 3.1 at 11.8 eV, 2.4 at 12.8 eV and 1.7 at 14.6 eV.", "The remaining notes are on the crystal's structure and ground state.", "The crystal's relaxation began in space group P2_1/m with 20 atoms in the primitive cell, and ended within 0.03 Å of the higher symmetry of space group Pnma.", "Learned potentials relaxed some other structures of this formula and put them higher, and DFT didn't calculate them, so one may still be lower."]}, "run_times": {"this_property": ["HSE06 single point with band energies (20 atoms, 3×3×3 k-mesh, bands at 8 k-points): 27 s on 16 vCPUs (AMD EPYC).", "r²SCAN single point with independent-particle optics, 2 runs (20 atoms, 60 k-points): 38 s (1 k-point for the optics, 74 empty bands) and 13 min (103 empty bands) on 4 vCPUs (AMD EPYC).", "Together these used 61 vCPU-minutes."]}}